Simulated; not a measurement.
{"formula": "Ca2LaCBi", "space_group": "P4/mmm", "property": "electric field gradients and quadrupole couplings", "method": {"name": "r²SCAN+rVV10", "program": "dft", "known_error": "In our tests on 74 crystals, 83 quadrupole couplings of various elements lay typically 10% from the measured ones, and within 25% four times in five, though small ones can be far off."}, "notes": ["The gradients are for atoms at rest. Vzz is the tensor's principal value of largest size. A coupling is the size of eQVzz/h, for the isotope's tabulated quadrupole moment Q (Stone, IAEA, INDC(NDS)-0833, 2021, and for Bi arXiv:2503.19488). The gradients are calculated with harder PAW data than usual, which can change the gradients at elements other than Bi by about a tenth.", "Spin–orbit coupling is left out, which can move the gradients at and beside Bi. In our tests it moved some heavy elements' by next to nothing, and Bi's in Bi₂Se₃ by over half."], "caution": "Some of these results are doubtful; see the notes after them.", "structure": {"cell": {"a": 5.049, "c": 5.109}, "sites": [["Ca", "2e", 0, 0.5, 0.5], ["La", "1a", 0, 0, 0], ["C", "1b", 0, 0, 0.5], ["Bi", "1c", 0.5, 0.5, 0]], "relaxed_in": "r²SCAN+rVV10", "starting_structure": "a calculated one from the Alexandria database"}, "values": {"sites": {"Ca": {"Vzz_1e21_V_per_m2": -9.88, "asymmetry": 0.06, "isotope": "43Ca", "quadrupole_coupling_size_MHz": 9.75, "highest_NQR_line_MHz": 2.09}, "La": {"Vzz_1e21_V_per_m2": -33.8, "asymmetry": 0.0, "isotope": "139La", "quadrupole_coupling_size_MHz": 168, "highest_NQR_line_MHz": 36.0}, "C": {"Vzz_1e21_V_per_m2": -0.57, "asymmetry": 0.0}, "Bi": {"Vzz_1e21_V_per_m2": 1.77, "asymmetry": 0.0, "Vzz_axis": "along c", "isotope": "209Bi", "quadrupole_coupling_size_MHz": 18.1, "highest_NQR_line_MHz": 3.02}}}, "ground_state": {"method": "r²SCAN+rVV10", "program": "dft", "energy_above_hull_meV_per_atom": 30, "magnetic_order": "none"}, "notes_on_the_results": {"notes": ["By Löwdin's projections, Bi's p orbital along the axis of Vzz holds 1.39 electrons, and the two across it 1.32 each on average. These counts move charge from anions to cations, so they compare only between sites with like neighbours, and to about 0.03 electron. In our tests an imbalance of under 0.2 electron followed the gradient poorly.", "At Ca, La and C, a coarser mesh of k-points may change the gradient by up to a quarter, or by 0.04 × 10²¹ V/m² where it is small."]}, "run_times": {"this_property": ["r²SCAN+rVV10 single point with electric field gradients (5 atoms, 2,816 k-points, 800 eV cutoff): 17 s on 16 vCPUs (AMD EPYC).", "r²SCAN+rVV10 single point with electric field gradients (5 atoms, 1,458 k-points, 800 eV cutoff): 30 s on 4 vCPUs (AMD EPYC).", "r²SCAN+rVV10 single point (5 atoms, 686 k-points): 15 s on 4 vCPUs (AMD EPYC).", "Together these used 7.5 vCPU-minutes."]}}